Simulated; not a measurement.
{"material": "amorphous Sn₄₆Ga₃₄In₂₀ oxide", "nominal_atomic_percent": {"Ga": 12.45, "In": 7.33, "O": 63.37, "Sn": 16.85}, "how_its_cells_were_made": "The learned potential PET-MAD-S 1.6 cooled 6 melts of about 101 atoms (starting temperature 3400 to 3900 K) at 75 to 86 K/ps, with its pressure corrected to DFT's, to 45% of their starting temperature, and then to 300 K in a few ps. VASP, in r²SCAN+rVV10 without spin, then relaxed each glass's atoms and volume at 0 K. Springs kept the hot anions from pairing. So fast a quench leaves more disorder than a real glass has, and the composition may really crystallise or unmix.", "cell": "Number 5 of 6. One cell's values scatter about the glass's.", "atoms_in_the_cell": {"Ga": 13, "In": 7, "O": 64, "Sn": 17}, "structure": {"method": "A learned potential's quench, last relaxed in r²SCAN+rVV10 by our DFT code.", "cubic_cell_side_angstrom": 10.753, "positions_angstrom": {"Ga": [[8.25, 3.58, 4.52], [6.69, 9.46, 4.71], [5.35, 6.09, 2.74], [2.9, 7.8, 0.72], [9.31, 2.19, 7.41], [2.88, 10.47, 8.02], [6.6, 1.36, 2.82], [5.23, 9.2, 1.89], [3.3, 8.31, 4.86], [3.77, 0.57, 4.8], [1.9, 2.43, 0.89], [1.66, 10.62, 2.94], [8.45, 6.93, 4.03]], "In": [[0.37, 0.13, 9.74], [5.79, 1.17, 7.32], [0.29, 5.0, 0.9], [10.4, 5.54, 6.08], [8.02, 9.08, 7.4], [7.6, 0.99, 9.99], [10.33, 7.71, 9.79]], "O": [[8.23, 2.26, 5.84], [5.09, 8.27, 5.25], [9.59, 2.6, 3.75], [7.33, 5.35, 6.83], [5.71, 5.19, 1.04], [6.52, 7.63, 8.04], [7.96, 1.39, 1.27], [7.31, 6.32, 2.63], [1.23, 3.49, 2.25], [10.57, 5.71, 9.8], [9.66, 9.47, 0.06], [10.52, 0.39, 3.01], [7.16, 9.91, 9.12], [5.5, 0.4, 1.67], [6.81, 3.25, 3.37], [2.16, 1.32, 4.34], [4.17, 6.13, 7.04], [4.35, 7.56, 2.18], [10.73, 1.56, 6.19], [3.62, 9.83, 3.75], [7.88, 4.38, 9.95], [1.72, 7.96, 9.84], [2.78, 5.13, 9.05], [7.43, 2.27, 8.25], [4.11, 9.44, 0.31], [6.76, 8.95, 2.92], [4.25, 6.99, 9.99], [9.23, 4.04, 1.5], [7.66, 0.3, 3.92], [1.15, 9.46, 4.49], [1.19, 6.01, 7.4], [9.84, 8.12, 7.82], [9.99, 3.94, 7.51], [4.0, 9.01, 8.29], [6.6, 10.31, 6.36], [3.3, 3.77, 5.43], [9.38, 8.24, 3.0], [5.66, 5.58, 4.6], [2.53, 5.82, 1.07], [9.49, 1.06, 8.88], [1.06, 10.18, 7.84], [5.14, 1.6, 4.23], [1.0, 3.46, 10.35], [0.89, 4.36, 4.84], [2.65, 0.87, 1.7], [2.05, 3.07, 7.57], [8.87, 5.26, 4.69], [4.03, 4.54, 2.97], [5.47, 3.24, 6.63], [3.78, 0.67, 6.68], [6.51, 8.48, 0.52], [3.66, 2.91, 0.38], [10.43, 7.39, 5.16], [7.6, 7.86, 5.4], [0.31, 1.33, 0.64], [5.41, 1.04, 9.5], [1.62, 8.82, 1.87], [9.41, 9.99, 5.98], [5.07, 4.16, 9.04], [8.83, 6.92, 0.48], [2.32, 8.29, 6.52], [2.52, 0.6, 9.62], [0.37, 6.02, 2.68], [2.38, 6.91, 4.08]], "Sn": [[7.75, 5.27, 0.92], [3.78, 4.17, 7.42], [8.29, 8.64, 1.38], [1.52, 2.66, 5.63], [5.99, 6.76, 6.26], [0.35, 8.94, 6.38], [9.77, 2.07, 1.87], [0.63, 7.86, 3.35], [2.82, 7.19, 8.26], [9.45, 0.78, 4.73], [2.11, 5.03, 3.3], [4.07, 0.8, 0.22], [6.91, 4.18, 8.3], [5.55, 8.62, 9.53], [5.09, 3.61, 4.5], [4.03, 4.9, 10.7], [0.84, 4.43, 8.67]]}}, "density": {"method": "The volume that VASP's r²SCAN+rVV10 gave after the learned potential's quench.", "known_error": "It was 4% from the measured density (root mean square) in 45 oxide glasses and dense films.", "g_per_cm3": 6.35}, "thermal_conductivity": {"method": "Calculated by the harmonic theory of Allen and Feldman, in r²SCAN+rVV10 without spin, by our plane-wave PAW DFT code. That relaxed the cell's atoms again at its volume, to 0.003 eV/Å, and found its force constants by perturbation theory, at 500 eV and Γ. They were interpolated to 4×4×4 wavevectors, with the long-ranged forces of the Born charges. A mode's diffusivity sums its couplings to the others by the heat flux, and we gave that sum's delta function a Gaussian's standard deviation of 1.1 meV, which is four spacings of the lower half of the modes. The modes have Bose–Einstein statistics, and the structure is frozen at every temperature. Anharmonicity, the long free paths of sound waves, any electrons' heat and a film's interfaces are left out.", "known_error": "It usually reads low, and it failed its check on films. For about 55 bulk oxide glasses at room temperature, it gave a median 0.8 of the measured value, and 0.65 to 1.1 for eight in ten. About a quarter of those were measured as diffusivities, which we multiplied by our own heat capacities. For 19 oxide and nitride films the median was 0.8 too, but that range was 0.5 to 1.6, and it predicted the changes between one laboratory's films no better than assuming none. In–Zn and In–Ga–Zn oxides read 0.45 to 0.75, and no oxide of Hf or Zr could be checked. Other temperatures are nearly unchecked, and the cold values can be much lower still, as Si₃N₄'s was at 100 K.", "at_300_k_w_per_m_k": 0.839, "along_x_y_and_z_at_300_k_w_per_m_k": [0.857, 0.763, 0.898], "by_temperature_w_per_m_k": {"100 K": 0.448, "150 K": 0.602, "200 K": 0.71, "250 K": 0.786, "300 K": 0.839, "400 K": 0.905, "500 K": 0.941, "600 K": 0.962}}, "dielectric_response": {"method": "Perturbation theory in r²SCAN+rVV10 by our DFT code, on a shifted 2×2×2 mesh, with the ions' part from the harmonic modes at Γ. One soft mode can dominate that part in a cell.", "known_error": "These weren't themselves checked against measurements. In 356 oxide cells both constants were a median 2% above those of a method in VASP, whose static constant erred by about 25% against measured oxides. That one was 1.6 to 1.8 times too high for five of nine films with much La or Zr, and only 0.4 to 0.6 of the four highest measured constants, those of Nb₂O₅, SrTa₂O₆, LaLuO₃ and a bismuth borate.", "electronic_dielectric_constant": 4.2, "static_dielectric_constant": 15.9, "mean_born_charges_e": {"Ga": 3.14, "In": 3.31, "O": -2.08, "Sn": 4.07}}, "run_times": ["r²SCAN+rVV10 relaxation, perturbation theory with a field and Allen–Feldman sums in our DFT code (101 atoms): 603 s on 16 vCPUs (AMD EPYC)."]}